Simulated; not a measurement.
{"formula": "Zr5Ni", "space_group": "P4/mmm", "property": "relaxed structure and formation energy", "method": {"name": "r²SCAN", "program": "dft", "known_error": "On alloys and other crystals with few anions or none in our tests, it missed measured formation enthalpies by 0.05 eV per atom and volumes by 1.5% on average. Its competing phases and elements may have used any of our builds. Put on one zero, their energies agreed within 0.13 meV per atom in nine of ten, but about one magnetic run in fifty ended in another state."}, "notes": ["A learned potential took the relaxation's first steps, and DFT finished it. No distortion of lower symmetry was looked for, except any that an order of spins or orbitals brings, so the crystal may be unstable against one.", "The hull is built from a list of measured and predicted phases of these elements, in the same method. Most of those were relaxed by a learned potential and then loosely by DFT, which in a few left the potential's cell as it was.", "In our tests the cohesive energies of 22 transition metals missed by 0.4 eV per atom on average, and a compound carries its elements' errors in proportion.", "The states at the Fermi level are averaged over about 0.1 eV.", "A label such as Zr1 counts that element's sites, in the structure's order.", "The formation energy is relative to ω-Zr (lower in r²SCAN than its usual form) and ferromagnetic fcc Ni.", "Our list of phases has no other structure of this formula, so none was compared."], "values": {"formation_energy_eV_per_atom": -0.091, "energy_above_hull_meV_per_atom": 61, "cohesive_energy_eV_per_atom": 5.61, "band_gap_eV": 0.0, "states_at_fermi_level_per_eV_per_atom": 0.98, "unenhanced_sommerfeld_coefficient_mJ_per_K2_per_mol_of_atoms": 2.32, "density_g_per_cm3": 6.83, "volume_Å3_per_atom": 20.86, "magnetic_order": "none", "dimensions_of_bonding": 3, "is_polar": false, "nearest_neighbours_Å": {"Zr–Ni": 2.78, "Zr–Zr": 3.16}, "neighbours": {"Zr1": "12 Zr (4 at 3.21 and 8 at 3.22 Å) [cuboctahedron]", "Zr2": "4 Ni at 2.78 Å and 9 Zr (4 at 3.16 and 5 at 3.21 Å)", "Zr3": "12 Zr (4 at 3.16, 4 at 3.21 and 4 at 3.22 Å) [cuboctahedron]", "Ni": "8 Zr at 2.78 Å and 4 Ni at 3.21 Å"}, "lowest_mixture_of_other_formulas": [{"formula": "Zr2Ni", "space_group": "I4/mcm", "share_of_atoms": 0.5, "formation_energy_eV_per_atom": -0.305, "structure_is_from": "the Materials Project"}, {"formula": "Zr", "share_of_atoms": 0.5}], "energy_above_that_mixture_meV_per_atom": 61}, "structure": {"cell": {"a": 3.207, "c": 12.167}, "sites": [["Zr", "1a", 0, 0, 0], ["Zr", "2g", 0, 0, 0.3682], ["Zr", "2h", 0.5, 0.5, 0.1878], ["Ni", "1d", 0.5, 0.5, 0.5]], "relaxed_in": "r²SCAN", "before_relaxation": {"source": "a calculated one from the Alexandria database", "space_group": "P4/mmm", "cell": {"a": 3.22, "c": 12.16}, "sites": [["Zr", "1a", 0, 0, 0], ["Zr", "2g", 0, 0, 0.3664], ["Zr", "2h", 0.5, 0.5, 0.1854], ["Ni", "1d", 0.5, 0.5, 0.5]]}}, "notes_on_the_results": {"notes": ["The relaxed crystal is itself among the listed phases, one from Alexandria.", "No lower state came from starting with parallel or opposed spins."]}, "run_times": {"relaxation_and_ground_state": ["The learned potential PET-OMat, first guess at the structure, which DFT may not use (6 atoms): 8 s on 4 vCPUs (AMD EPYC).", "r²SCAN single point, 18 runs: from 5 s (6 atoms, 256 k-points, light settings) to 28 s (12 atoms, 128 k-points, spin-polarised, light settings) on 4 vCPUs (AMD EPYC), summing to 4.3 min.", "r²SCAN relaxation (6 atoms, 288 k-points, 5 steps): 14 s on 4 vCPUs (AMD EPYC).", "r²SCAN single point with band energies (6 atoms, 392 k-points, bands at 168 k-points): 18 s on 4 vCPUs (AMD EPYC).", "Together these used 20 vCPU-minutes."]}}